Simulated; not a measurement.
{"formula": "Li3Pd", "space_group": "Fm-3m", "property": "surface energy and work function", "of": {"face": "(1 0 0)", "terminations": ["LiPd, with 2 Li at 1.54 Å beneath it as cut", "2 Li, with LiPd at 1.54 Å beneath it as cut"]}, "method": {"name": "r²SCAN on a slab", "program": "dft", "known_error": "In our r²SCAN tests, work functions were 0.2 eV too low on average and up to 0.7 (37 faces of 16 crystals), and five elements' mean surface energies within 21% of measurement; compounds' are untested."}, "notes": ["The surface stress is rough: in our test on one face of a metal, it went from 0.8 to 1.9 N/m with the mesh and the thickness.", "The cut breaks 31.8 Li–Li (2.66 to 3.07 Å) and 31.8 Li–Pd (2.66 to 3.07 Å) bonds per nm², for the two new faces together.", "The slab's two sides differ, so its energy and stress are their means, and any pair of numbers is in the order of the terminations.", "The slab is bare and stoichiometric. A learned potential (PET-OMat) chose its cut and starting positions, from which r²SCAN relaxed it, with its middle held. A reconstruction may have been missed, and no other thickness was tried."], "structure": {"cell": {"a": 6.14}, "sites": [["Li", "4a", 0, 0, 0], ["Li", "8c", 0.25, 0.25, 0.25], ["Pd", "4b", 0.5, 0.5, 0.5]], "relaxed_in": "r²SCAN", "starting_structure": "a measured one from the Crystallography Open Database", "slab": {"atoms": 20, "thickness_A": 15.4, "surface_cell": {"a": 4.34, "b": 4.34, "gamma": 90.0}}}, "values": {"mean_surface_energy_J_per_m2": 0.75, "work_function_eV": [3.11, 3.02], "mean_tensile_surface_stress_averaged_over_directions_N_per_m": 0.9, "outer_atoms_move_out_from_slab_middle_A": [{"Li": 0.31, "Pd": -0.22}, {"Li": 0.05}]}, "ground_state": {"method": "r²SCAN", "program": "dft", "energy_above_hull_meV_per_atom": 6, "magnetic_order": "none"}, "notes_on_the_results": {"notes": ["Another cut of this face gives 0.71 J/m²."]}, "run_times": {"this_property": ["The learned potential PET-OMat, first guess at the structure, which DFT may not use (4 atoms): 11 s on 4 vCPUs (AMD EPYC).", "The learned potential PET-OMat, screening and relaxations of candidate slabs, 3 runs (at most 112 atoms): from 18 s (1 face) to 3.4 min (8 faces) on 16 vCPUs, summing to 4.5 min.", "r²SCAN relaxation in a fixed cell, 2 runs (cell with vacuum): 14 s (20 atoms, 81 k-points, 4 steps) and 20 s (28 atoms, 54 k-points, 5 steps) on 16 vCPUs (AMD EPYC).", "r²SCAN single point, 2 runs (cell with vacuum): 11 s (20 atoms, 169 k-points) and 17 s (28 atoms, 117 k-points) on 16 vCPUs (AMD EPYC).", "r²SCAN single point (4 atoms, 3,718 k-points): 24 s on 4 vCPUs (AMD EPYC).", "r²SCAN single point, 7 runs: from 15 s (16 atoms, 169 k-points, cell with vacuum) to 75 s (40 atoms, 91 k-points, cell with vacuum) on 4 vCPUs, summing to 4.7 min.", "r²SCAN relaxation in a fixed cell (16 atoms, 81 k-points, cell with vacuum, 4 steps): 17 s on 4 vCPUs (Intel Xeon 6975P-C).", "r²SCAN relaxation in a fixed cell, 2 runs (45 k-points, cell with vacuum, 5 steps): 35 s (40 atoms) and 39 s (32 atoms) on 16 vCPUs (AMD EPYC).", "Together these used 2.2 vCPU-hours.", "These runs were for 5 cuts of its faces together."]}}